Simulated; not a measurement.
{"formula": "Ni4Au2Ge7", "space_group": "C2/m", "property": "relaxed structure and formation energy", "method": {"name": "r²SCAN", "program": "dft", "known_error": "On alloys and other crystals with few anions or none in our tests, it missed measured formation enthalpies by 0.05 eV per atom and volumes by 1.5% on average. Its competing phases and elements may have used any of our builds. Put on one zero, their energies agreed within 0.13 meV per atom in nine of ten, but about one magnetic run in fifty ended in another state."}, "notes": ["A learned potential took the relaxation's first steps, and DFT finished it. No distortion of lower symmetry was looked for, except any that an order of spins or orbitals brings, so the crystal may be unstable against one.", "The values with spin–orbit coupling rest on a further run, with no atom moved. All the others leave it out.", "The hull is built from a list of measured and predicted phases of these elements, in the same method. Most of those were relaxed by a learned potential and then loosely by DFT, which in a few left the potential's cell as it was.", "In our tests the cohesive energies of 22 transition metals missed by 0.4 eV per atom on average, and a compound carries its elements' errors in proportion.", "The states at the Fermi level are averaged over about 0.1 eV.", "A label such as Ni1 counts that element's sites, in the structure's order.", "The formation energy is relative to ferromagnetic fcc Ni, fcc Au and diamond Ge.", "Our list of phases has no other structure of this formula, so none was compared."], "structure": {"cell": {"a": 13.455, "b": 3.88, "c": 8.333, "beta": 111.16}, "sites": [["Ni", "4i", 0.1582, 0, 0.5934], ["Ni", "4i", 0.4995, 0, 0.1635], ["Au", "4i", 0.3149, 0, 0.8962], ["Ge", "2a", 0, 0, 0], ["Ge", "4i", 0.0025, 0, 0.3379], ["Ge", "4i", 0.335, 0, 0.2226], ["Ge", "4i", 0.3359, 0, 0.5793]], "relaxed_in": "r²SCAN", "before_relaxation": {"source": "a guess, made by putting other elements into another crystal's structure, and relaxing or resizing it with learned potentials", "space_group": "C2/m", "cell": {"a": 13.358, "b": 3.904, "c": 8.309, "beta": 110.97}, "sites": [["Ni", "4i", 0.1579, 0, 0.5941], ["Ni", "4i", 0.4994, 0, 0.1622], ["Au", "4i", 0.3141, 0, 0.8974], ["Ge", "2a", 0, 0, 0], ["Ge", "4i", 0.0031, 0, 0.3354], ["Ge", "4i", 0.3352, 0, 0.2236], ["Ge", "4i", 0.3357, 0, 0.5783]]}}, "values": {"formation_energy_eV_per_atom": -0.13, "energy_above_hull_meV_per_atom": 32, "cohesive_energy_eV_per_atom": 4.18, "band_gap_eV": 0.0, "states_at_fermi_level_per_eV_per_atom": 0.29, "unenhanced_sommerfeld_coefficient_mJ_per_K2_per_mol_of_atoms": 0.67, "density_g_per_cm3": 9.31, "volume_Å3_per_atom": 15.6, "magnetic_order": "none", "formation_energy_with_spin_orbit_eV_per_atom": -0.132, "band_gap_with_spin_orbit_eV": 0.0, "states_at_fermi_level_with_spin_orbit_per_eV_per_atom": 0.29, "dimensions_of_bonding": 3, "is_polar": false, "nearest_neighbours_Å": {"Ni–Ge": 2.37, "Au–Ge": 2.63}, "neighbours": {"Ni1": "7 Ge at 2.39 to 2.45 Å and 1 Au at 2.64 Å", "Ni2": "6 Ge at 2.37 to 2.46 Å, 2 Au at 2.67 and 2.72 Å and 1 Ni at 2.73 Å", "Au": "6 Ge at 2.63 to 3.03 Å and 3 Ni (1 at 2.64, 1 at 2.67 and 1 at 2.72 Å)", "Ge1": "4 Ni at 2.37 Å, 2 Ge at 2.80 Å and 4 Au at 3.03 Å", "Ge2": "4 Ni (1 at 2.39, 2 at 2.42 and 1 at 2.43 Å) and 6 Ge at 2.73 to 2.86 Å", "Ge3": "3 Ni (1 at 2.44 and 2 at 2.45 Å), 3 Au (1 at 2.63 and 2 at 2.71 Å) and 2 Ge at 2.86 Å", "Ge4": "4 Ni (2 at 2.43, 1 at 2.44 and 1 at 2.46 Å), 1 Au at 2.76 Å and 2 Ge at 2.81 Å"}, "shortest_distances_of_other_pairs_Å": {"Au–Au": 3.46}, "lowest_mixture_of_other_formulas": [{"formula": "NiGe", "space_group": "Pnma", "share_of_atoms": 0.615, "formation_energy_eV_per_atom": -0.263, "structure_is_from": "the Materials Project"}, {"formula": "Ge", "share_of_atoms": 0.231}, {"formula": "Au", "share_of_atoms": 0.154}], "energy_above_that_mixture_meV_per_atom": 32}, "notes_on_the_results": {"notes": ["The relaxed crystal is itself among the listed phases, one built by analogy with a form of Ni₄Au₂Si₇.", "No lower state came from starting with parallel spins."]}, "run_times": {"relaxation_and_ground_state": ["The learned potential PET-OMat, first guess at the structure, which DFT may not use (13 atoms): 8 s on 4 vCPUs (Intel Xeon).", "r²SCAN single point, 2 runs (13 atoms): 12 s (144 k-points, light settings) and 25 s (60 k-points, spin-polarised) on 4 vCPUs (AMD EPYC).", "r²SCAN single point, 3 runs (13 atoms): from 12 s (144 k-points, spin-polarised, light settings) to 16 s (441 k-points) on 16 vCPUs (AMD EPYC), summing to 41 s.", "r²SCAN relaxation, 2 runs (13 atoms): 16 s (200 k-points, 6 steps) and 28 s (441 k-points, 4 steps) on 16 vCPUs (AMD EPYC).", "r²SCAN single point with band energies (13 atoms, 225 k-points, bands at 333 k-points): 20 s on 16 vCPUs (AMD EPYC).", "r²SCAN single point with density of states (13 atoms, 108 k-points, 864-point k-mesh for the density of states): 18 s on 16 vCPUs (AMD EPYC).", "r²SCAN+SOC single point with density of states (13 atoms, 108 k-points, 864-point k-mesh for the density of states): 70 s on 16 vCPUs (AMD EPYC).", "Together these used 54 vCPU-minutes."]}}